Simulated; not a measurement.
{"formula": "ZnSiO3", "space_group": "C2/c", "property": "relaxed structure and formation energy", "method": {"name": "r²SCAN", "program": "dft", "known_error": "On oxides and halides in our tests, it missed measured formation enthalpies by 0.07 eV per atom and volumes by 1% on average. Its competing phases and elements may have used any of our builds. Put on one zero, their energies agreed within 0.13 meV per atom in nine of ten, but about one magnetic run in fifty ended in another state."}, "notes": ["The hull is built from a list of measured and predicted phases of these elements, in the same method. Most of those were relaxed by a learned potential and then loosely by DFT, which in a few left the potential's cell as it was.", "A label such as Zn1 counts that element's sites, in the structure's order.", "The measured crystal that matches it was made under high pressure, and may be only metastable at normal pressure.", "The formation energy is relative to hcp Zn, diamond Si and O₂ molecules.", "The gap in r²SCAN is typically 20 to 30% too narrow, by our tests."], "structure": {"cell": {"a": 9.8, "b": 9.204, "c": 5.294, "beta": 111.73}, "sites": [["Zn", "4e", 0, 0.109, 0.25], ["Zn", "4e", 0, 0.7661, 0.25], ["Si", "8f", 0.1976, 0.4154, 0.2334], ["O", "8f", 0.1207, 0.2606, 0.1253], ["O", "8f", 0.1231, 0.0865, 0.644], ["O", "8f", 0.1448, 0.4735, 0.4737]], "relaxed_in": "r²SCAN", "before_relaxation": {"source": "a calculated one from the Materials Project", "space_group": "P2_1/c", "cell": {"a": 9.429, "b": 9.312, "c": 5.299, "beta": 100.51}, "sites": [["Zn", "4e", 0.2448, 0.0048, 0.4703], ["Zn", "4e", 0.2498, 0.146, 0.977], ["Si", "4e", 0.0557, 0.6669, 0.3129], ["Si", "4e", 0.4537, 0.6629, 0.7474], ["O", "4e", 0.1022, 0.7039, 0.6239], ["O", "4e", 0.1227, 0.1597, 0.2484], ["O", "4e", 0.1379, 0.5219, 0.2468], ["O", "4e", 0.368, 0.1635, 0.6972], ["O", "4e", 0.3758, 0.5065, 0.7216], ["O", "4e", 0.3968, 0.7387, 0.992]]}}, "values": {"formation_energy_eV_per_atom": -2.463, "energy_above_hull_meV_per_atom": 28, "cohesive_energy_eV_per_atom": 5.4, "band_gap_eV": 4.21, "gap_is_direct": false, "least_direct_gap_eV": 4.34, "density_g_per_cm3": 4.24, "volume_Å3_per_atom": 11.09, "magnetic_order": "none", "dimensions_of_bonding": 3, "is_polar": false, "nearest_neighbours_Å": {"Si–O": 1.61, "Zn–O": 1.91}, "neighbours": {"Zn1": "6 O (2 at 2.00, 2 at 2.09 and 2 at 2.35 Å) [ZnO₆ octahedron, uneven bonds, angles 80 to 102°]", "Zn2": "4 O (2 at 1.91 and 2 at 2.03 Å) [ZnO₄, with angles of 90, 96, 100 and 165°]", "Si": "4 O (1 at 1.61, 2 at 1.63 and 1 at 1.64 Å) [SiO₄ tetrahedron, angles 107 to 115°]", "O1": "1 Si at 1.61 Å and 2 Zn at 1.91 and 2.09 Å", "O2": "1 Si at 1.63 Å and 3 Zn (1 at 2.00, 1 at 2.03 and 1 at 2.35 Å)", "O3": "2 Si at 1.63 and 1.64 Å (140° apart)"}, "shortest_distances_of_other_pairs_Å": {"Zn–Zn": 2.89, "Zn–Si": 3.07, "Si–Si": 3.07}, "lowest_mixture_of_other_formulas": [{"formula": "Zn2SiO4", "space_group": "R-3", "share_of_atoms": 0.7, "formation_energy_eV_per_atom": -2.263, "structure_is_from": "the Materials Project"}, {"formula": "SiO2", "space_group": "P3_221", "share_of_atoms": 0.3, "formation_energy_eV_per_atom": -3.021, "structure_is_from": "the Materials Project"}], "energy_above_that_mixture_meV_per_atom": 28}, "measured": ["Measured at an unlisted temperature: a = 9.787 Å, b = 9.161 Å, c = 5.296 Å and β = 111.42° (Morimoto et al., Acta Crystallographica B 31, 1041, 1975; COD 2106565). That crystal was made under high pressure. The relaxed volume is 0.3% larger. In the measured cell, the relaxed fractional coordinates put every atom within 0.04 Å of its measured place.", "Measured on ZnSiO3 (ilmenite, R-3): density 5.253 g/cm³ (X-ray density, powder X-ray diffraction).", "Measured on ZnSiO3 (amorphous): density 3.86 g/cm³ (glass).", "Measured: formation enthalpy -1262 kJ/mol (monoclinic, 298 K).", "Measured: volume 11.05 Å³/atom (diffraction)."], "notes_on_the_results": {"notes": ["DFT reaches this structure both by itself and after a learned potential has taken the relaxation's first steps. No distortion of lower symmetry was looked for, except any that an order of spins or orbitals brings, so the crystal may be unstable against one.", "The crystal's relaxation began in space group P2_1/c with 40 atoms in the primitive cell, and ended within 0.03 Å of the higher symmetry of space group C2/c.", "Through its 6 O, Zn1 shares edges with 5 Zn, and corners with 6 Si. Through its 4 O, Zn2 shares edges with 3 Zn, and corners with 4 Si. Through its 4 O, Si shares corners with 5 Zn and 2 Si (Si–O–Si 140°).", "Another structure of this formula, a measured one (COD 2106566) in space group Pbca, lies 1 meV per atom above the crystal, which counts as a tie, and has nearly the same volume.", "The relaxed crystal is itself among the listed phases, one from the Materials Project, and the Materials Project or the COD lists a sample in its space group.", "No moments survive from a start with parallel spins.", "The band gap is indirect, from the zone-boundary point k = (0, 1, 0) to Γ. The least direct gap lies at Γ. Here k is in the reciprocal axes of the conventional cell."]}, "run_times": {"relaxation_and_ground_state": ["The learned potential PET-MAD, first guess at the structure, which DFT may not use (40 atoms): 15 s on 4 vCPUs (Intel Xeon).", "r²SCAN single point, 3 runs (spin-polarised): from 10 s (20 atoms, 45 k-points) to 36 s (40 atoms, 24 k-points) on 4 vCPUs, summing to 72 s.", "r²SCAN single point (20 atoms, 175 k-points): 8 s on 16 vCPUs (AMD EPYC).", "r²SCAN relaxation, 3 runs (40 atoms, 6 steps): from 36 s (16 k-points) to 64 s (24 k-points) on 4 vCPUs (Intel Xeon), summing to 2.7 min.", "r²SCAN relaxation (40 atoms, 84 k-points, 2 steps): 3 s on one H100 GPU.", "r²SCAN relaxation (20 atoms, 45 k-points, 2 steps): 6 s on 16 vCPUs (AMD EPYC).", "r²SCAN single point with band energies (20 atoms, 45 k-points, bands at 106 k-points): 10 s on 16 vCPUs (AMD EPYC).", "r²SCAN single point with band energies (20 atoms, 45 k-points, bands at 10 k-points): 11 s on 4 vCPUs (AMD EPYC).", "Together these used 24 vCPU-minutes and 3 s of an H100."]}}